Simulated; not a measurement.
{"formula": "Ba6GeS2Cl3", "space_group": "C2/m", "property": "relaxed structure and formation energy", "method": {"name": "r²SCAN+rVV10", "program": "dft"}, "notes": ["A learned potential took the relaxation's first steps, and DFT finished it. No distortion of lower symmetry was looked for, except any that an order of spins or orbitals brings, so the crystal may be unstable against one.", "The hull is built from a list of measured and predicted phases of these elements, in the same method. Most of those were relaxed by a learned potential and then loosely by DFT, which in a few left the potential's cell as it was.", "The states at the Fermi level are averaged over about 0.1 eV.", "A label such as Ba1 counts that element's sites, in the structure's order.", "Our list of phases has no other structure of this formula, so none was compared."], "values": {"formation_energy_eV_per_atom": -2.116, "energy_above_hull_meV_per_atom": 10, "cohesive_energy_eV_per_atom": 4.41, "band_gap_eV": 0.0, "states_at_fermi_level_per_eV_per_atom": 0.25, "unenhanced_sommerfeld_coefficient_mJ_per_K2_per_mol_of_atoms": 0.59, "density_g_per_cm3": 4.37, "volume_Å3_per_atom": 33.78, "magnetic_order": "none", "dimensions_of_bonding": 3, "is_polar": false, "nearest_neighbours_Å": {"Ba–S": 3.16, "Ba–Ge": 3.18, "Ba–Cl": 3.29}, "neighbours": {"Ba1": "2 S at 3.16 Å, 1 Ge at 3.18 Å and 3 Cl at 3.29 Å", "Ba2": "2 S at 3.16 Å, 1 Ge at 3.18 Å and 3 Cl (1 at 3.30 and 2 at 3.31 Å)", "Ge": "6 Ba at 3.18 Å [octahedron, angles 87 to 93°]", "S": "6 Ba at 3.16 Å", "Cl1": "6 Ba (2 at 3.29 and 4 at 3.31 Å)", "Cl2": "6 Ba (2 at 3.29, 2 at 3.30 and 2 at 3.31 Å)"}, "lowest_mixture_of_other_formulas": [{"formula": "Ba6S5Cl", "space_group": "C2/m", "share_of_atoms": 0.4, "formation_energy_eV_per_atom": -2.439, "structure_is_from": "Alexandria"}, {"formula": "BaCl2", "space_group": "Pnma", "share_of_atoms": 0.325, "formation_energy_eV_per_atom": -3.03, "structure_is_from": "the Materials Project"}, {"formula": "Ba2Ge", "space_group": "Pnma", "share_of_atoms": 0.25, "formation_energy_eV_per_atom": -0.662, "structure_is_from": "the Materials Project"}, {"formula": "Ba", "share_of_atoms": 0.025}], "energy_above_that_mixture_meV_per_atom": 10}, "structure": {"cell": {"a": 7.955, "b": 13.769, "c": 7.859, "beta": 109.67}, "sites": [["Ba", "4i", 0.2564, 0, 0.7649], ["Ba", "8j", 0.2451, 0.1676, 0.2334], ["Ge", "2a", 0, 0, 0], ["S", "4g", 0, 0.3336, 0], ["Cl", "2d", 0, 0.5, 0.5], ["Cl", "4h", 0, 0.1656, 0.5]], "relaxed_in": "r²SCAN+rVV10", "before_relaxation": {"source": "a calculated one from the Alexandria database", "space_group": "C2/m", "cell": {"a": 8.033, "b": 13.918, "c": 8.062, "beta": 109.37}, "sites": [["Ba", "4i", 0.2578, 0, 0.7697], ["Ba", "8j", 0.2433, 0.1673, 0.2287], ["Ge", "2a", 0, 0, 0], ["S", "4g", 0, 0.3336, 0], ["Cl", "2d", 0, 0.5, 0.5], ["Cl", "4h", 0, 0.1662, 0.5]]}}, "notes_on_the_results": {"notes": ["Through its 2 S and 3 Cl, each Ba shares edges with 8 Ba, and corners with 9 Ba (Ba–S/Cl–Ba 87 to 180°). That count leaves out Ge.", "The formation energy is relative to bcc Ba, diamond Ge, orthorhombic S₈ and Cl₂ molecules.", "No moments survive from a start with parallel spins.", "Its Fermi level lies about 0.6 eV above a gap of about 0.3 eV, with 1 electron between them for every 12 atoms."], "on_the_method": {"known_error": "On compounds with a large volume per atom in our tests, it missed measured formation enthalpies by 0.06 eV per atom and volumes by 1.7% on average. Its competing phases and elements may have used any of our builds. Put on one zero, their energies agreed within 0.13 meV per atom in nine of ten, but about one magnetic run in fifty ended in another state."}}, "run_times": {"relaxation_and_ground_state": ["The learned potential PET-MAD, first guess at the structure, which DFT may not use (12 atoms): 13 s on 4 vCPUs (AMD EPYC).", "r²SCAN+rVV10 single point (12 atoms, 3×3×3 k-mesh, spin-polarised): 17 s on 4 vCPUs (Intel Xeon).", "r²SCAN+rVV10 single point, 3 runs (12 atoms): from 11 s (100 k-points, light settings) to 22 s (294 k-points) on 16 vCPUs, summing to 47 s.", "r²SCAN+rVV10 relaxation (12 atoms, 96 k-points, 5 steps): 21 s on 16 vCPUs (Intel Xeon).", "r²SCAN+rVV10 single point with band energies (12 atoms, 5×5×5 k-mesh, bands at 189 k-points): 28 s on 16 vCPUs (Intel Xeon).", "Together these used 28 vCPU-minutes."]}}